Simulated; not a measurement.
{"material": "AlN with Y on 33.3% of the cation sites, as a (0001) film at 0% biaxial strain", "wanted": "its permittivity, stiffness and piezoelectric constants", "series": ["AlN with 16 X on cation sites, in a cell of 48 formula units, as a film at 0% strain: the element X changes", "AlN with n Y on cation sites, in a cell of 48 formula units, as a film at 0% strain: the number n changes", "AlN with 16 Y on cation sites, in a cell of 48 formula units, as a film: the strain changes"], "method": "Plane-wave PAW DFT in our DFT code, at 0 K, in a neutral periodic cell of 48 formula units, Al32Y16N48, with a smooth cutoff centred at 570 eV (510 in HSE06). Structures were searched with the learned potential PET-MAD, and relaxed on the forces of r²SCAN+rVV10. The cations are in one fixed quasi-random arrangement. The film is a bulk cell with no surfaces, whose plane is held at this strain from the same composition's stress-free wurtzite phase (positive is tensile). Its height is free. Values in r²SCAN, PBEsol and LDA are each relaxed again in that functional, on its own lattice. Gaps are between the last filled and the first empty level on four k-points that include Γ, after a search for lower electronic states, and HSE06's are on the r²SCAN+rVV10 structures. Optical permittivities and Born charges are by perturbation theory, on k-points that our DFT code refines. The ions' harmonic response, the stiffness and the Berry phases are by finite differences on the k-point (¼, ¼, ¼).", "definitions": "Permittivities are relative and at fixed strain, stiffnesses are at fixed field, and piezoelectric constants are the proper ones. All are those of one domain, with no part from moving walls, hopping defects or a change of phase. Axis 3 is c, from a cation to the anion that it bonds along c, and the tensors are averaged about it. d33f = e33/C33 and e31f = e31 − e33·C13/C33 are a clamped film's, kt² = e33²/(e33² + ε₀·ε33·C33), and the sound speed is the longitudinal one at open circuit. Stiffnesses are the slopes of the stress in the strained state, and C13 is that of σ3. The effective polar frequency is that at which one vibration with all the Born charges' strength would give the ions' part of the permittivity. The shifts are means along axis 3, for a field or a strain along it, and linearity is tested only there. Coordinations are Hoppe's effective ones.", "known_errors": ["Mean errors of r²SCAN+rVV10 against measurements at room temperature, with marks that were set beforehand: undoped wurtzites' stiffness, 5% on 15 values (mark 10%); undoped wurtzites' piezoelectric constants, 17% on 6 values (mark 20%); undoped wurtzites' static permittivity, 8% on 5 values (mark 15%); AlScN's stiffness, 5% on 14 values (mark 10%) and 8% on 6 changes with doping (mark 50%); AlScN's piezoelectric constants e, 10% on 11 values (mark 20%) and 22% on 2 changes with doping (mark 50%); AlScN's piezoelectric constants d, 13% on 7 values (mark 30%); d33 in wurtzite alloys other than AlScN, 57% on 4 values (mark 30%), which misses; their gain in d33, 37% on 6 changes with doping (mark 50%); AlN alloys' coupling, 36% on 7 values (mark 30%) and 65% on 2 changes with doping (mark 50%), which misses; AlN alloys' sound speed, 6% on 5 values (mark 7%) and 20% on 3 changes with doping (mark 50%); AlN alloys' static permittivity, 19% on 8 values (mark 20%); wurtzites' optical permittivity, 12% on 11 values (mark 10%) and 37% on 5 changes with doping (mark 50%), which misses.", "For AlN and its alloys alone, the sizes were off by these amounts: static permittivity −35 to +15% (9 values); constants e −13 to +24% (14 values); constants d −22 to +28% (9 values); coupling −4 to +94% (7 values); stiffness −16 to +14% (19 values); optical permittivity −6 to −3% (3 values).", "Most alloys' measured values are films' or resonators', and laboratories differ by up to about half, so that error may not all be the method's. Strained films, GaN's piezoelectric constants and hosts other than AlN, GaN and ZnO weren't checked against measurements.", "Against denser k-meshes, in three alloys, the semilocal permittivities, stiffnesses and e33 moved by 0.2% at most, and the shears' e by under 2%.", "In 8 polar cells VASP, along our DFT code's patterns of shifts, differed on average by 12.6% in the ions' part of ε33, 1.2% in e33 and 0.3% in C33.", "In 12 nitride alloys, the standard deviation between two or three quasi-random arrangements was 0 to 8% in e33, 1 to 12% in d33f and 0 to 5% in ε33."], "phases": {"wurtzite": {"static_permittivity_33": {"r²SCAN+rVV10": 13.79, "r²SCAN": 13.89, "PBEsol": 14.58, "LDA": 14.22}, "static_permittivity_11": {"r²SCAN+rVV10": 10.38, "r²SCAN": 10.4, "PBEsol": 10.9, "LDA": 10.71}, "optical_permittivity_33": {"r²SCAN+rVV10": 5.25, "r²SCAN": 5.22, "PBEsol": 5.78, "LDA": 5.71}, "optical_permittivity_11": {"r²SCAN+rVV10": 5.18, "r²SCAN": 5.15, "PBEsol": 5.67, "LDA": 5.63}, "e33_C_per_m2": {"r²SCAN+rVV10": 2.1, "r²SCAN": 2.04, "PBEsol": 2.23, "LDA": 2.31}, "e31_C_per_m2": {"r²SCAN+rVV10": -0.82, "r²SCAN": -0.8, "PBEsol": -0.82, "LDA": -0.86}, "e15_C_per_m2": {"r²SCAN+rVV10": -0.43, "r²SCAN": -0.41, "PBEsol": -0.42, "LDA": -0.44}, "d33f_pm_per_V": {"r²SCAN+rVV10": 9.25, "r²SCAN": 9.01, "PBEsol": 10.75, "LDA": 10.62}, "e31f_C_per_m2": {"r²SCAN+rVV10": -1.95, "r²SCAN": -1.87, "PBEsol": -2.11, "LDA": -2.21}, "thickness_coupling_kt2_percent": {"r²SCAN+rVV10": 13.7, "r²SCAN": 13.0, "PBEsol": 15.7, "LDA": 16.3}, "C33_GPa": {"r²SCAN+rVV10": 227, "r²SCAN": 227, "PBEsol": 208, "LDA": 218}, "C11_GPa": {"r²SCAN+rVV10": 256, "r²SCAN": 255, "PBEsol": 245, "LDA": 255}, "C12_GPa": {"r²SCAN+rVV10": 134, "r²SCAN": 130, "PBEsol": 131, "LDA": 139}, "C13_GPa": {"r²SCAN+rVV10": 122, "r²SCAN": 120, "PBEsol": 120, "LDA": 127}, "C44_GPa": {"r²SCAN+rVV10": 76, "r²SCAN": 77, "PBEsol": 73, "LDA": 75}, "sound_speed_along_c_km_per_s": {"r²SCAN+rVV10": 8.03, "r²SCAN": 8.01, "PBEsol": 7.77, "LDA": 7.88}, "gap_eV": {"r²SCAN+rVV10": 3.16, "r²SCAN": 3.19, "PBEsol": 2.68, "LDA": 2.68, "HSE06": 3.91}, "lattice_constants_A": {"r²SCAN+rVV10": [3.346, 5.169], "r²SCAN": [3.35, 5.182], "PBEsol": [3.35, 5.151], "LDA": [3.325, 5.107]}, "what_explains_them_in_r²SCAN+rVV10": {"c_over_a": 1.545, "mean_u": 0.393, "least_and_most_buckling_of_a_column_A": [0.24, 0.74], "volume_per_cation_site_A3": 25.05, "density_g_per_cm3": 4.085, "by_element": {"Al": {"coordination": 3.9, "bond_A": 1.922, "bader_charge_e": 2.48, "born_charge_11_33_e": [2.62, 2.72], "shift_against_N_pm_per_MV_per_cm": 0.31, "shift_against_N_pm_per_percent_of_strain": 0.9}, "Y": {"coordination": 4.1, "bond_A": 2.228, "bader_charge_e": 1.96, "born_charge_11_33_e": [3.19, 3.35], "shift_against_N_pm_per_MV_per_cm": 0.54, "shift_against_N_pm_per_percent_of_strain": 2.24}, "N": {"coordination": 3.4, "bond_A": 1.967, "bader_charge_e": -2.31, "born_charge_11_33_e": [-2.81, -2.93]}}, "mean_stress_in_the_plane_GPa": 0.0, "effective_polar_frequency_11_33_per_cm": [541, 440], "ions'_part_of_the_permittivity_33": {"linear": 8.54, "between fields of ±1 MV/cm": 8.53}, "with_the_ions_clamped": {"e33_C_per_m2": -0.52, "C33_GPa": 354}, "ions'_part_of_e33_C_per_m2": {"linear": 2.62, "between strains of ±0.5%": 2.63}}}}, "changes": {"from": "AlN with Y on 33.3% of the cation sites, stress-free", "the wurtzite phase's static permittivity along c": {"r²SCAN+rVV10": 0.0, "r²SCAN": 0.0, "PBEsol": 0.0, "LDA": 0.0, "methods_agree_on_the_sign": "too close to tell"}, "the wurtzite phase's e33, in C/m²": {"r²SCAN+rVV10": 0.0, "r²SCAN": 0.0, "PBEsol": 0.0, "LDA": 0.0, "methods_agree_on_the_sign": "too close to tell"}, "the wurtzite phase's d33 with its plane clamped, in pm/V": {"r²SCAN+rVV10": 0.0, "r²SCAN": 0.0, "PBEsol": 0.0, "LDA": 0.02, "methods_agree_on_the_sign": "too close to tell"}, "the wurtzite phase's thickness coupling kt², in %": {"r²SCAN+rVV10": 0.0, "r²SCAN": 0.0, "PBEsol": 0.0, "LDA": 0.0, "methods_agree_on_the_sign": "too close to tell"}, "the wurtzite phase's C33, in GPa": {"r²SCAN+rVV10": 0, "r²SCAN": 0, "PBEsol": 0, "LDA": 0, "methods_agree_on_the_sign": "too close to tell"}}, "r²SCAN+rVV10_structure_of_the_wurtzite_phase": {"cell_A": [[10.037, 0.0, 0.0], [0.0, 11.59, 0.0], [0.0, 0.0, 10.338]], "fractional_positions": {"Al": "0.9996 0.0169 0.9974; 0.1672 0.2409 0.0002; 0.9964 0.1561 0.2483; 0.9922 0.0130 0.5044; 0.1435 0.2568 0.5021; 0.9917 0.1720 0.7511; 0.1590 0.4116 0.7515; 0.9889 0.6756 0.2657; 0.1527 0.9305 0.2628; 0.9850 0.4946 0.5160; 0.9894 0.6710 0.7434; 0.1552 0.9223 0.7525; 0.3311 0.1686 0.2676; 0.5105 0.4046 0.2642; 0.5169 0.2477 0.4911; 0.3395 0.4942 0.0107; 0.5039 0.7437 0.9959; 0.5202 0.9207 0.2636; 0.5212 0.7501 0.5087; 0.5127 0.9071 0.7427; 0.8305 0.2443 0.9912; 0.6756 0.1565 0.2655; 0.6815 0.9956 0.5039; 0.8328 0.2477 0.5087; 0.6765 0.1612 0.7398; 0.8285 0.4109 0.7456; 0.6534 0.4962 0.9948; 0.8426 0.9225 0.2640; 0.6818 0.5020 0.5105; 0.8278 0.7506 0.5114; 0.6750 0.6675 0.7470; 0.8433 0.9254 0.7417", "Y": "0.1547 0.4076 0.2336; 0.9894 0.4933 0.9736; 0.1463 0.7593 0.0075; 0.1522 0.7593 0.4912; 0.3384 0.9933 0.0073; 0.5068 0.2571 0.0136; 0.3442 0.9994 0.4830; 0.3260 0.1633 0.7316; 0.5092 0.4137 0.7370; 0.3431 0.6763 0.2373; 0.3302 0.4901 0.4837; 0.3346 0.6734 0.7519; 0.6735 0.0006 0.9962; 0.8294 0.4073 0.2520; 0.8222 0.7606 0.9875; 0.6738 0.6669 0.2491", "N": "0.9974 0.0020 0.1888; 0.1650 0.2187 0.1869; 0.9891 0.1702 0.4377; 0.1289 0.4116 0.4469; 0.0010 0.0126 0.6885; 0.1354 0.2601 0.6865; 0.9995 0.1771 0.9389; 0.1866 0.4028 0.9543; 0.9878 0.5299 0.1862; 0.1468 0.7669 0.2343; 0.9700 0.6519 0.4520; 0.1419 0.9430 0.4398; 0.9951 0.4985 0.7102; 0.1417 0.7627 0.7108; 0.9882 0.6686 0.9200; 0.1479 0.9379 0.9351; 0.3420 0.0008 0.2377; 0.5061 0.2388 0.2327; 0.3255 0.1979 0.4544; 0.5336 0.4096 0.4505; 0.3350 0.9700 0.7030; 0.5229 0.2316 0.6740; 0.3255 0.1717 0.9452; 0.4926 0.4324 0.9458; 0.3532 0.4807 0.2087; 0.5149 0.7806 0.1740; 0.3565 0.6822 0.4595; 0.5374 0.9035 0.4440; 0.3098 0.4896 0.6954; 0.5283 0.7524 0.6881; 0.3385 0.6584 0.9832; 0.5083 0.8903 0.9219; 0.6771 0.0009 0.2164; 0.8328 0.2241 0.1796; 0.6785 0.1597 0.4489; 0.8311 0.4101 0.4690; 0.6750 0.9979 0.6920; 0.8330 0.2480 0.6922; 0.6791 0.1734 0.9212; 0.7997 0.4011 0.9346; 0.6472 0.4842 0.1789; 0.8516 0.7701 0.2038; 0.6742 0.6627 0.4618; 0.8423 0.9166 0.4530; 0.6922 0.5128 0.6905; 0.8325 0.7580 0.6990; 0.6475 0.6513 0.9351; 0.8587 0.9375 0.9221"}}, "run_times": ["one phase's search with PET-MAD, and its r²SCAN+rVV10 relaxations in our DFT code (96 atoms): 172 s on 4 vCPUs (AMD EPYC).", "one phase's search with PET-MAD, and its r²SCAN+rVV10 relaxations in our DFT code (96 atoms): 146 s on 8 vCPUs (AMD EPYC).", "one phase's r²SCAN+rVV10 relaxations in our DFT code as a clamped film, with starts and steps from PET-MAD (96 atoms): 91 s on 8 vCPUs (AMD EPYC).", "r²SCAN+rVV10 relaxations and responses to fields and strains, for 1 phase, in our DFT code (96 atoms): 1,036 s on 16 vCPUs (Intel Xeon 6975P-C).", "the phases relaxed again in r²SCAN, in our DFT code, with steps from PET-MAD (96 atoms): 51 s on 8 vCPUs (AMD EPYC).", "r²SCAN relaxations and responses to fields and strains, for 1 phase, in our DFT code (96 atoms): 896 s on 16 vCPUs (Intel Xeon Platinum 8488C).", "the phases relaxed again in PBEsol, in our DFT code, with steps from PET-MAD (96 atoms): 52 s on 8 vCPUs (AMD EPYC).", "PBEsol relaxations and responses to fields and strains, for 1 phase, in our DFT code (96 atoms): 424 s on 16 vCPUs (Intel Xeon).", "the phases relaxed again in LDA, in our DFT code, with steps from PET-MAD (96 atoms): 502 s on 8 vCPUs (Intel Xeon).", "LDA relaxations and responses to fields and strains, for 1 phase, in our DFT code (96 atoms): 476 s on 16 vCPUs (Intel Xeon).", "HSE06 single points in our DFT code, with a search for lower electronic states (96 atoms): 240 s on 16 vCPUs (AMD EPYC 9755)."]}